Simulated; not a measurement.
{"title": "The residual resistivity of Al (fcc) with Zn on sites of Al, 25.0 for each 100 of all its sites", "composition, at.%": {"Al": 75.0, "Zn": 25.0}, "the perfect crystal": "Al (fcc), Fm-3m (225)", "series": ["The residual resistivity of Al (fcc) with Zn on sites of Al", "The residual resistivity of Al (fcc) with defects, about 25 for each 100 of all the crystal's sites", "The residual resistivity of metals with Zn on sites of the host, about 25 for each 100 of all the crystal's sites"], "method": "The Kubo–Greenwood formula, summed by our own script on the levels and velocities of plane-wave PAW DFT in VASP 6.6.1, in r²SCAN, PBEsol and LDA, all on structures that PBEsol relaxed at 400 eV on 2×2×2 k-points. Each method has one self-consistent run on each cell, on 8 other inequivalent k-points, at 400 eV, with a Gaussian smearing of 0.1 eV and the PBE PAW datasets Al and Zn. The runs have no spin, and no moments were tried. A periodic cell conducts perfectly by itself, so each one's conductivity, as a mean over directions, was summed with an added scattering rate η of 0.1 to 0.5 eV (a Lorentzian's half width), and fitted to 1/(ρ + aη) + cη. The result is the cells' mean ρ, and the extrapolation is our own. The atoms are at rest, so it leaves out phonons, as well as grain boundaries, surfaces, spin–orbit coupling and localisation beyond the cell.", "structures found by": "Three supercells of different shapes each had 208 Al sites. In each, 52 random Al atoms were replaced by Zn. Each cell was shaken and relaxed on the learned potential PET-MAD, and PBEsol then relaxed its atoms and its cell. The disorder is frozen in, and wasn't annealed. We didn't calculate whether the crystal would hold so much, or would hold it in this form, so a real film may instead have other defects, clusters or a second phase.", "our tests": "We compared about 680 of our results with about 3 defects for each 100 sites, in PBEsol, with the dilute limit by another method and program, which they needn't match exactly. In hosts with ample carriers, about 530 defects with no spin gave a median of 0.99 times that limit, with four fifths between 0.78 and 1.22 times, and all between 0.3 and 2.5. Another 70 weak scatterers, whose limit is under 5 µΩ·cm, gave 0.8 to 2.3 times, and 34 that were run with spin 0.2 to 1.9. In semimetals and other hosts with few carriers, 46 gave 0.1 to 3.3 times. That leaves out the cases that we call unresolved and ten whose guests lay in another place, and no larger amount was compared. The functionals share these errors, so their spread is no bound on them.", "lab check": "This method narrowly passed its lab check on crystals. r²SCAN (or PBEsol, for three with moments) was off by a factor of 1.32 on average, where our limit for passing is 1.35, against the measured residual resistivities of 21 crystals with 2 to 26% of vacancies or solutes. It gave 0.6 to 1.3 times the measured value, but 3.5 times for one nitride whose perfect crystal is unstable. It put in the right order all ten pairs that differ only in amount, and whose measured values differ by over 20%. None had interstitials or exchanged atoms, and none was of NiAl, TiN, Ru, Mo, Rh or Ir.", "results": {"r²SCAN": {"the residual resistivity, in µΩ·cm": 3.9, "the same from each cell alone, µΩ·cm": [3.8, 4.3, 3.6], "the same from η of 0.2 to 0.6 eV, µΩ·cm": 4.2, "the same for the perfect crystal, which should give zero, µΩ·cm": 0.0, "states at the Fermi level, per eV and atom": 0.35, "the perfect crystal's states there": 0.41}, "PBEsol": {"the residual resistivity, in µΩ·cm": 3.4, "the same from each cell alone, µΩ·cm": [3.4, 3.7, 3.2], "the same from η of 0.2 to 0.6 eV, µΩ·cm": 3.7, "the same for the perfect crystal, which should give zero, µΩ·cm": 0.1, "states at the Fermi level, per eV and atom": 0.38, "the perfect crystal's states there": 0.43}, "LDA": {"the residual resistivity, in µΩ·cm": 3.3, "the same from each cell alone, µΩ·cm": [3.2, 3.5, 3.1], "the same from η of 0.2 to 0.6 eV, µΩ·cm": 3.6, "the same for the perfect crystal, which should give zero, µΩ·cm": 0.1, "states at the Fermi level, per eV and atom": 0.38, "the perfect crystal's states there": 0.42}}, "the methods' range, as % of their mean": 17, "the resistivity over the number of defects for each 100 of all the sites, µΩ·cm": {"r²SCAN": 0.16, "PBEsol": 0.14, "LDA": 0.13}, "each element's rough share of the states at the Fermi level within the atoms' spheres, in r²SCAN, %": {"Al": 61, "Zn": 39}, "the relaxed cells, in PBEsol": {"density, g/cm³": 3.85, "the perfect crystal's density, g/cm³": 2.76, "swelling over the perfect crystal with as many sites, % by volume (unsure by 0.5 points or more)": -2.8, "the largest principal strain of any cell against the perfect crystal, at equal volumes, % (unsure by up to 2 points)": 1.5, "rms move of the atoms from their sites, Å": 0.03, "shortest and typical distance from an atom of the first element to the nearest of the second, Å": {"Zn–Zn": [2.74, 2.78], "Zn–Al": [2.73, 2.77], "Al–Al": [2.76, 2.79]}}, "the first cell": {"vectors, Å": [[4.079, -10.023, 9.98], [3.913, -7.96, -11.851], [13.911, 5.952, 0.084]], "atoms, Å": [["Al", 17.85, -4.01, -9.76], ["Al", 17.87, -6.03, -7.78], ["Al", 15.92, -11.98, -3.81], ["Al", 17.9, -9.97, -3.79], ["Al", 15.94, -14.02, -1.82], ["Al", 17.92, -11.99, -1.81], ["Al", 19.88, -9.98, -1.8], ["Al", 11.89, -6.04, -9.82], ["Al", 13.86, -4.01, -9.8], ["Al", 15.83, -1.99, -9.78], ["Al", 9.96, -9.97, -7.84], ["Al", 13.86, -6.04, -7.81], ["Al", 15.86, -4.03, -7.78], ["Al", 9.95, -11.96, -5.85], ["Al", 13.87, -8.0, -5.81], ["Al", 15.89, -6.03, -5.8], ["Al", 17.89, -4.02, -5.77], ["Al", 9.97, -13.98, -3.85], ["Al", 11.91, -11.98, -3.84], ["Al", 13.92, -9.99, -3.83], ["Al", 15.9, -8.0, -3.81], ["Al", 17.91, -6.04, -3.79], ["Al", 10.0, -15.97, -1.85], ["Al", 13.93, -12.01, -1.84], ["Al", 15.95, -12.0, 0.15], ["Al", 19.9, -8.0, 0.18], ["Al", 5.94, -7.96, -9.84], ["Al", 9.86, -3.99, -9.82], ["Al", 5.96, -9.97, -7.84], ["Al", 7.94, -7.97, -7.84], ["Al", 9.91, -6.01, -7.82], ["Al", 11.87, -4.01, -7.82], ["Al", 13.87, -2.0, -7.81], ["Al", 15.84, 0.0, -7.81], ["Al", 5.96, -11.99, -5.84], ["Al", 7.95, -9.98, -5.83], ["Al", 9.94, -7.99, -5.83], ["Al", 13.86, -4.05, -5.8], ["Al", 15.88, -2.03, -5.8], ["Al", 7.98, -11.96, -3.85], ["Al", 11.91, -8.01, -3.84], ["Al", 15.88, -4.03, -3.8], ["Al", 7.99, -13.96, -1.87], ["Al", 11.9, -10.01, -1.86], ["Al", 13.92, -7.98, -1.86], ["Al", 15.91, -6.0, -1.83], ["Al", 8.0, -15.97, 0.12], ["Al", 9.99, -13.97, 0.11], ["Al", 11.92, -12.0, 0.11], ["Al", 13.94, -10.01, 0.12], ["Al", 15.95, -8.02, 0.12], ["Al", 17.9, -6.0, 0.13], ["Al", 13.95, -12.03, 2.14], ["Al", 15.97, -10.02, 2.13], ["Al", 17.93, -7.99, 2.14], ["Al", 3.95, -7.96, -7.85], ["Al", 5.94, -5.96, -7.86], ["Al", 7.9, -3.98, -7.84], ["Al", 5.98, -7.95, -5.84], ["Al", 9.9, -4.03, -5.83], ["Al", 11.89, -2.02, -5.83], ["Al", 13.87, -0.02, -5.82], ["Al", 5.99, -9.95, -3.83], ["Al", 9.93, -6.02, -3.86], ["Al", 13.88, -2.04, -3.82], ["Al", 15.9, -0.03, -3.83], ["Al", 5.99, -11.99, -1.9], ["Al", 9.9, -8.03, -1.89], ["Al", 13.87, -4.07, -1.86], ["Al", 11.94, -8.01, 0.1], ["Al", 8.01, -13.95, 2.07], ["Al", 11.94, -10.04, 2.08], ["Al", 13.96, -8.0, 2.08], ["Al", 17.93, -4.06, 2.12], ["Al", 13.97, -10.03, 4.09], ["Al", 15.97, -8.0, 4.09], ["Al", 3.96, -5.96, -5.87], ["Al", 5.95, -3.99, -5.87], ["Al", 3.99, -7.99, -3.85], ["Al", 7.93, -4.03, -3.86], ["Al", 9.93, -2.03, -3.85], ["Al", 11.9, -0.02, -3.84], ["Al", 13.88, 1.97, -3.86], ["Al", 10.0, -4.04, -1.9], ["Al", 13.93, -0.05, -1.86], ["Al", 6.01, -9.98, 0.03], ["Al", 9.96, -6.02, 0.06], ["Al", 13.94, -2.06, 0.09], ["Al", 8.0, -10.02, 2.04], ["Al", 9.97, -8.02, 2.05], ["Al", 15.91, -2.06, 2.1], ["Al", 8.02, -12.01, 4.06], ["Al", 10.0, -10.04, 4.06], ["Al", 11.99, -8.02, 4.04], ["Al", 13.98, -6.02, 4.05], ["Al", 15.97, -4.05, 4.08], ["Al", 14.0, -8.04, 6.09], ["Al", 16.0, -6.03, 6.08], ["Al", 6.03, -13.97, 4.06], ["Al", 5.95, -2.02, -3.91], ["Al", 7.94, -0.03, -3.92], ["Al", 3.99, -5.98, -1.93], ["Al", 7.94, -2.01, -1.89], ["Al", 13.9, 3.96, -1.9], ["Al", 3.97, -8.03, 0.0], ["Al", 6.0, -6.04, 0.01], ["Al", 7.97, -4.04, 0.02], ["Al", 10.0, -2.01, 0.05], ["Al", 11.95, -0.05, 0.07], ["Al", 13.92, 1.93, 0.1], ["Al", 6.0, -8.03, 2.03], ["Al", 7.98, -6.04, 2.04], ["Al", 10.0, -4.04, 2.03], ["Al", 12.0, -2.04, 2.07], ["Al", 6.0, -9.99, 4.04], ["Al", 10.0, -6.04, 4.01], ["Al", 12.01, -4.03, 4.03], ["Al", 15.93, -0.08, 4.08], ["Al", 6.04, -12.01, 6.03], ["Al", 8.02, -10.01, 6.03], ["Al", 10.02, -8.04, 6.02], ["Al", 12.0, -6.03, 6.05], ["Al", 13.99, -4.04, 6.05], ["Al", 15.97, -2.04, 6.06], ["Al", 12.02, -8.07, 8.05], ["Al", 14.01, -6.04, 8.05], ["Al", 16.0, -4.04, 8.05], ["Al", 2.01, -4.01, -1.94], ["Al", 4.0, -2.03, -1.94], ["Al", 5.96, -0.02, -1.92], ["Al", 9.95, 1.93, 0.05], ["Al", 11.93, 3.95, 0.07], ["Al", 4.01, -6.03, 1.99], ["Al", 6.0, -4.03, 2.01], ["Al", 8.0, -2.01, 2.0], ["Al", 11.95, 1.93, 2.08], ["Al", 6.01, -6.05, 4.02], ["Al", 8.0, -4.02, 4.02], ["Al", 9.97, -2.01, 4.04], ["Al", 12.0, -0.06, 4.05], ["Al", 8.0, -6.05, 5.99], ["Al", 9.99, -4.02, 6.02], ["Al", 12.01, -2.03, 6.03], ["Al", 6.05, -10.01, 7.99], ["Al", 8.03, -8.02, 8.01], ["Al", 10.0, -6.03, 8.02], ["Al", 2.01, -2.01, 0.02], ["Al", 3.99, -0.01, 0.04], ["Al", 5.95, 1.98, 0.05], ["Al", 2.02, -4.04, 1.98], ["Al", 4.03, -2.03, 2.0], ["Al", 6.0, -0.03, 2.01], ["Al", 4.03, -4.02, 4.01], ["Al", 4.05, -6.03, 6.0], ["Al", 4.06, -8.01, 7.98], ["Al", 8.0, -17.97, -1.86], ["Zn", 17.89, -8.03, -5.8], ["Zn", 19.89, -8.02, -3.79], ["Zn", 11.91, -8.01, -7.82], ["Zn", 11.91, -9.98, -5.82], ["Zn", 11.94, -13.98, -1.85], ["Zn", 15.94, -9.99, -1.83], ["Zn", 17.9, -8.02, -1.82], ["Zn", 17.92, -10.0, 0.16], ["Zn", 7.9, -5.96, -9.84], ["Zn", 11.9, -6.02, -5.83], ["Zn", 9.93, -9.98, -3.84], ["Zn", 13.87, -6.01, -3.84], ["Zn", 9.95, -11.96, -1.86], ["Zn", 17.89, -4.03, -1.83], ["Zn", 7.93, -6.0, -5.84], ["Zn", 7.96, -7.99, -3.87], ["Zn", 11.92, -4.04, -3.86], ["Zn", 7.96, -9.99, -1.89], ["Zn", 11.93, -6.03, -1.88], ["Zn", 15.89, -2.07, -1.84], ["Zn", 8.0, -11.98, 0.08], ["Zn", 9.93, -10.01, 0.08], ["Zn", 13.94, -6.01, 0.11], ["Zn", 15.9, -4.06, 0.13], ["Zn", 9.98, -12.0, 2.08], ["Zn", 15.93, -6.01, 2.09], ["Zn", 17.95, -6.03, 4.1], ["Zn", 7.91, -2.01, -5.88], ["Zn", 5.97, -6.0, -3.88], ["Zn", 6.01, -7.98, -1.93], ["Zn", 7.95, -6.02, -1.93], ["Zn", 11.94, -2.03, -1.89], ["Zn", 7.97, -8.01, 0.05], ["Zn", 11.98, -4.05, 0.1], ["Zn", 15.92, -0.07, 0.11], ["Zn", 6.01, -11.96, 2.05], ["Zn", 11.99, -6.01, 2.04], ["Zn", 13.96, -4.06, 2.07], ["Zn", 17.97, -4.04, 6.06], ["Zn", 3.98, -4.0, -3.91], ["Zn", 5.97, -4.03, -1.93], ["Zn", 9.93, -0.03, -1.9], ["Zn", 11.92, 1.96, -1.9], ["Zn", 13.96, -0.07, 2.07], ["Zn", 8.0, -8.04, 4.04], ["Zn", 13.97, -2.07, 4.06], ["Zn", 4.02, -4.03, 0.02], ["Zn", 5.99, -2.03, 0.04], ["Zn", 7.97, -0.03, 0.06], ["Zn", 9.98, -0.05, 2.06], ["Zn", 4.03, -8.01, 4.01], ["Zn", 6.02, -8.02, 6.0]]}, "run_times": ["relaxations with the learned potential PET-MAD, and not DFT, 4 runs (208 atoms): 36 to 50 s each on 4 vCPUs (AMD EPYC).", "PBEsol relaxation, in VASP, 4 runs (208 atoms): 243 to 1,873 s each on 32 vCPUs (AMD EPYC).", "r²SCAN single point with optical matrix elements, in VASP, 6 runs (208 atoms): 614 to 2,701 s each on 32 vCPUs (AMD EPYC).", "PBEsol single point with optical matrix elements, in VASP, 6 runs (208 atoms): 307 to 1,537 s each on 32 vCPUs (AMD EPYC, Intel Xeon).", "LDA single point with optical matrix elements, in VASP, 6 runs (208 atoms): 200 to 1,959 s each on 32 vCPUs (AMD EPYC)."]}